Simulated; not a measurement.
{"formula": "C14H14Cl4O", "space_group": "P-1", "property": "band gap", "method": {"name": "HSE06, without phonons or spin–orbit coupling, but for the values that name the coupling", "program": "dft", "known_error": "In our tests on crystals of molecules or rare-gas atoms, HSE06's gap was 2 to 4.6 eV narrower than our G₀W₀'s and 3.8 narrower than one measured band gap, though 0.3 above one edge of absorption."}, "notes": ["Coordinates of k are in the reciprocal axes of the conventional cell."], "values": {"band_gap_eV": 4.99, "gap_type": "indirect", "valence_top_at": "Γ", "conduction_bottom_at": "zone-boundary point k = (0.5, 0.5, 0)", "least_direct_gap_eV": 5.05, "least_direct_gap_at": "zone-boundary point k = (0.5, 0.5, 0)", "band_gap_with_spin_orbit_eV": 4.99}, "structure": {"cell": {"a": 6.428, "b": 8.648, "c": 11.657, "alpha": 89.19, "beta": 85.07, "gamma": 89.35}, "sites": [["C", "2i", 0.0166, 0.4829, 0.1987], ["C", "2i", 0.0463, 0.1779, 0.2287], ["C", "2i", 0.0588, 0.4477, 0.3223], ["C", "2i", 0.0768, 0.2658, 0.3424], ["C", "2i", 0.2152, 0.4698, 0.1203], ["C", "2i", 0.2589, 0.1786, 0.1569], ["C", "2i", 0.282, 0.5098, 0.3344], ["C", "2i", 0.3092, 0.2375, 0.3676], ["C", "2i", 0.3251, 0.6254, 0.134], ["C", "2i", 0.3314, 0.6563, 0.2635], ["C", "2i", 0.3556, 0.3398, 0.1636], ["C", "2i", 0.3947, 0.0778, 0.3361], ["C", "2i", 0.407, 0.0605, 0.2047], ["C", "2i", 0.408, 0.3684, 0.2921], ["H", "2i", 0.0636, 0.5021, 0.6188], ["H", "2i", 0.0733, 0.7641, 0.8174], ["H", "2i", 0.1823, 0.4521, 0.0312], ["H", "2i", 0.2179, 0.7458, 0.292], ["H", "2i", 0.2428, 0.718, 0.0911], ["H", "2i", 0.3033, 0.5308, 0.4245], ["H", "2i", 0.294, -0.0094, 0.3798], ["H", "2i", 0.3668, 0.9441, 0.1811], ["H", "2i", 0.4242, 0.6225, 0.702], ["H", "2i", 0.4357, 0.9171, 0.8347], ["H", "2i", 0.4853, 0.6975, 0.2808], ["H", "2i", 0.4833, 0.6167, 0.0919], ["H", "2i", 0.4511, 0.936, 0.6327], ["H", "2i", 0.5018, 0.3389, 0.1083], ["O", "2i", 0.1516, 0.4742, 0.831], ["Cl", "2i", 0.0495, 0.0155, 0.751], ["Cl", "2i", 0.1122, 0.7926, 0.5456], ["Cl", "2i", 0.2203, 0.1346, 0.0096], ["Cl", "2i", 0.3447, 0.2669, 0.5178]], "relaxed_in": "r²SCAN+rVV10", "starting_structure": "a measured one from the Crystallography Open Database"}, "ground_state": {"method": "r²SCAN+rVV10", "program": "dft", "energy_above_hull_meV_per_atom": 161, "band_gap_eV": 3.71, "magnetic_order": "none"}, "notes_on_the_results": {"notes": ["Spin–orbit coupling doesn't change the gap in r²SCAN on this structure, and so is taken not to change HSE06's."]}, "run_times": {"this_property": ["HSE06 single point with band energies (66 atoms, 12 k-points, bands at 6 k-points): 80 s on 32 vCPUs (Intel Xeon).", "r²SCAN single point, 2 runs (66 atoms): 16 s (18 k-points) and 26 s (72 k-points) on 16 vCPUs (Intel Xeon).", "r²SCAN single point with band energies, 2 runs (66 atoms, 18 k-points): 35 s (bands at 30 k-points) and 56 s (bands at 95 k-points) on 16 vCPUs (Intel Xeon).", "r²SCAN+SOC single point with band energies (66 atoms, 18 k-points, with a search for the band edges over many further k-points): 42 s on 16 vCPUs (Intel Xeon).", "Together these used 89 vCPU-minutes.", "Of these, the runs added for a study of the band edges with spin–orbit coupling (methods run: r²SCAN, r²SCAN+SOC) used 47 vCPU-minutes.", "A calculation may also rest on runs that weren't added for it."]}}